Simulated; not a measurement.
{"formula": "CoPtSn4", "space_group": "R-3m", "property": "Bader charges", "method": {"name": "r²SCAN, with Bader's analysis of the density", "program": "our DFT code", "known_error": "In our tests on over 100 crystals, our DFT code's and VASP's mean charges of an element differed by 0.01 e in the median, and by about 0.3 e at most, in perchlorates, where our DFT code's match a calculation with all the electrons."}, "notes": ["Sites are numbered by element in the order of the structure's list, and are given only where an element's atoms differ by 0.05 e or more.", "A Bader charge is not an oxidation state: in a salt it's usually smaller, and in an alloy it also counts how the atoms share the space.", "Our own script averages the atoms' charges, and gives any maximum of the density on a bond between two like atoms of a non-metal or metalloid to those atoms.", "Electrons between the atoms, as in an electride, count as an atom's unless the density has a maximum there.", "The values leave out spin–orbit coupling.", "The remaining notes are on the crystal's structure and ground state.", "r²SCAN puts the magnetic metals Cr, Fe and Co too low in energy beside many of their compounds, so one that has been made can seem unstable, most of all where that element is among its competing phases. r²SCAN puts grey tin, the reference for Sn, about 0.1 eV per atom too far below white tin, the metal (against the real difference in Mehl et al., arXiv:2010.07168). So a metal's formation energy can be about 0.1 eV too high for each Sn atom, as our fit to measured intermetallics also finds, with a wide scatter. That changes its energy above the hull only where elemental Sn is a competing phase."], "structure": {"cell": {"a": 4.447, "c": 21.95}, "sites": [["Co", "3a", 0, 0, 0], ["Pt", "3b", 0, 0, 0.5], ["Sn", "6c", 0, 0, 0.1197], ["Sn", "6c", 0, 0, 0.3706]], "relaxed_in": "r²SCAN", "starting_structure": "a guess, made by putting other elements into another crystal's structure, and relaxing or resizing it with learned potentials"}, "values": {"mean_charges_e": {"Co": -0.5, "Pt": -1.32, "Sn": 0.46}, "charges_of_unlike_sites_e": {"Sn1": 0.57, "Sn2": 0.34}, "mean_basin_volumes_Å3": {"Co": 15.1, "Pt": 24.4, "Sn": 21.5}}, "ground_state": {"method": "r²SCAN", "program": "our DFT code", "energy_above_hull_meV_per_atom": 14, "magnetic_order": "none"}, "run_times": {"this_property": ["Our DFT code, r²SCAN single point with Bader charges (6 atoms, 864 k-points): 18 s on 4 vCPUs (AMD EPYC)."]}}